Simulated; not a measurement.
{"formula": "LuCdSn", "space_group": "I4/mmm", "property": "Mössbauer parameters", "of": {"nucleus": "119Sn"}, "method": {"name": "r²SCAN", "program": "dft", "known_error": "In our tests its isomer shifts missed 27 measured ones by 0.12 mm/s on average, and its splittings were typically a quarter off, and too large for tin(II)."}, "notes": ["The parameters are for atoms at rest. Velocities are for the γ ray of 23.87 keV. The splitting has the sign of eQVzz, for the excited level's tabulated quadrupole moment Q of −132 mb (Stone, IAEA, INDC(NDS)-0833, 2021).", "The isomer shift is against CaSnO₃ or SnO₂, from the density at the nucleus by a straight line that is fitted to the measured shifts of 27 sites. How well it ranks similar crystals hasn't been tested.", "Spin–orbit coupling is left out, which can move the gradients at and beside Lu and Sn. In our tests it moved some heavy elements' by next to nothing, and Bi's in Bi₂Se₃ by over half."], "values": {"sites": {"Sn": {"isomer_shift_mm_per_s": 1.91, "quadrupole_splitting_mm_per_s": -1.06, "Vzz_1e21_V_per_m2": 12.8, "asymmetry": 0, "Vzz_axis": "along c (towards a neighbouring Lu)"}}}, "structure": {"cell": {"a": 4.312, "c": 15.634}, "sites": [["Lu", "4e", 0, 0, 0.1631], ["Cd", "4c", 0, 0.5, 0], ["Sn", "4e", 0, 0, 0.3564]], "relaxed_in": "r²SCAN", "starting_structure": "a calculated one, made by putting other elements into a structure from the Materials Project or the Crystallography Open Database and relaxing it with the learned potential PET-OMat"}, "ground_state": {"method": "r²SCAN", "program": "dft", "energy_above_hull_meV_per_atom": 1, "magnetic_order": "none"}, "notes_on_the_results": {"notes": ["By Löwdin's projections, Sn's valence shell holds 1.42 s and 3.41 p electrons, of which the p orbital along the axis of Vzz holds 1.10 electrons, and the two across it 1.16 each on average. These counts move charge from anions to cations, so they compare only between sites with like neighbours, and to about 0.03 electron. In our tests an imbalance of under 0.2 electron followed the gradient poorly. In a few test crystals an s electron was worth about +3.6 mm/s of shift, and a p electron −0.4."]}, "run_times": {"this_property": ["r²SCAN single point with electric field gradients (6 atoms, 3,087 k-points): 29 s on 16 vCPUs (Intel Xeon).", "r²SCAN single point with electric field gradients (6 atoms, 1,600 k-points): 25 s on 4 vCPUs (Intel Xeon).", "r²SCAN single point (6 atoms, 576 k-points): 24 s on 4 vCPUs (Intel Xeon).", "Together these used 11 vCPU-minutes."]}}